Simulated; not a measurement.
{"material": "amorphous Si₃₈Ge₂₂Te₄₀", "family": "selector and phase-change alloys", "design": {"base": "Te", "second": "Si", "second_percent": 38, "third": "Ge", "third_percent": 22, "fourth": null, "fourth_percent": 0}, "nominal_atomic_percent": {"Ge": 22.0, "Si": 38.0, "Te": 40.0}, "method": "One cell of this glass, which learned potentials quenched from the melt and DFT then relaxed. One cell's values scatter about the glass's. The melts were cooled under a load, which was chosen to bring six trial glasses near their measured densities. So fast a quench leaves more disorder than a real glass has, and the composition may really crystallise or unmix. The cells were relaxed in r²SCAN+rVV10 at one k-point, without spin, first by VASP and then more tightly by our DFT code, which moved this cell's atoms by up to 0.58 Å. The density, the neighbours, the spectrum and HSE06's levels are our DFT code's, of the cells as it left them. The moduli, the formation energy and any dielectric constant are VASP's, of the cells as VASP had left them. A cell counts as relaxed if no force is over 0.15 eV/Å. A learned potential proposes how the ions follow a strain or a field, and directions in which it slides are pinned. That can leave one cell's modulus a fifth too high. The moduli are Voigt's averages, an upper bound. Neighbours are counted within 0.4 Å of the sum of their covalent radii but not across four-membered rings, and their means are over the atoms. The mean bond length averages each kind of bond's median. The formation energy is from the elements' crystals and molecules, whose runs had their own cutoff and k-meshes, with no correction. The electrons' responses are plain r²SCAN's. The spectrum is our DFT code's, of independent electrons on a 2×2×2 mesh, with the empty bands raised by HSE06's shift. Tauc's line is fitted where α is 100,000 to 400,000 per cm. The index is at 1550 nm, from that spectrum alone. The index leaves out the defects' absorption, below the Tauc gap or under 0.25 eV in r²SCAN. From that cut up to the foot of the range of Tauc's fit, or to 0.2 eV above the cut if that is higher, ε₂ is capped by a curve of Tauc's form, (1 − cut/E)², which is scaled to meet the spectrum there, so that ε₂ falls to zero with no step. That shape is a choice. The cut, and the share of ε₂ that the cap keeps, are the whole glass's. A nearly gapless cell's index can be a fifth from the others'. In plain r²SCAN this cell's gap is 0.40 eV at Γ, but 0.10 eV on the spectrum's mesh, so a gap at Γ overstates its band gap.", "check_against_measurements": {"summary": "Against measurements on chalcogenide films and glasses, this method's mean error, and its root-mean-square error in a change, were: density 3% low and 4% (32 cases, and 1 with no value); Young's modulus 14% low and 20% (32 cases); index 7% high and 11% (18 cases); dielectric constant κ 4% high and 24% (8 cases, and 2 with no value); Tauc gap 22% low and 29% (27 cases). Over amorphous materials of all sorts, they were 1% high and 2% for 50 bond lengths, and 1% high and 13% for 53 coordination numbers. Between like materials the Tauc gap did no better than predicting no change. There were too few cases to judge dielectric constant κ. No formation energy or thermal conductivity was compared. The check didn't have the cap on the spectrum, or our DFT code's relaxation, spectra and levels, so the errors with those are untested.", "properties": {"density": {"bar": "met", "least_change_taken_as_resolved": "10%"}, "Young's modulus": {"bar": "missed, with an error in a change of 20%, against a bar of 13% and 44% for predicting no change", "least_change_taken_as_resolved": "22%"}, "refractive index": {"bar": "missed, with an error in a change of 11%, against a bar of 3.5% and 22% for predicting no change", "least_change_taken_as_resolved": "13%"}, "mean bond length": {"bar": "missed, with an error in a change of 2.7% among films, against a bar of 2% and 22% for predicting no change", "least_change_taken_as_resolved": "4%"}, "mean coordination number": {"bar": "missed, with an error in a change of 13% (15% among films), against a bar of 10% and 69% for predicting no change", "least_change_taken_as_resolved": "17%"}}, "failed": {"Tauc gap, between like materials": "an error in a change of 29%, against a bar of 9% and 24% for predicting no change"}}, "atoms_in_the_cell": {"Ge": 22, "Si": 38, "Te": 40}, "density_g_per_cm3": 4.563, "youngs_modulus_gpa": null, "mean_coordination": 3.2, "mean_bond_length_angstrom": 2.526, "formation_energy_ev_per_atom": 0.098, "refractive_index": 3.981, "tauc_gap_ev": null, "bulk_modulus_gpa": null, "shear_modulus_gpa": null, "hse06_gap_between_levels_at_gamma_ev": 0.59, "failures": ["It gave no response to a field. As VASP had left it, its gap in r²SCAN is under 0.25 eV, which is too narrow for a finite field."], "structure_from_the_learned_potential": {"cubic_cell_side_angstrom": 14.122, "positions_angstrom": {"Ge": [[9.427, 10.635, 11.847], [12.971, 7.076, 1.031], [2.646, 10.304, 13.947], [10.99, 12.751, 11.096], [4.958, 3.768, 10.185], [4.543, 1.443, 10.939], [6.764, 10.558, 5.459], [3.384, 0.262, 8.087], [7.886, 1.853, 6.817], [5.994, 14.036, 3.92], [2.982, 5.368, 9.79], [9.971, 7.934, 8.044], [5.572, 11.491, 10.7], [1.507, 4.83, 13.379], [6.694, 7.162, 11.958], [8.096, 5.555, 2.161], [6.233, 8.453, 6.598], [4.076, 9.481, 10.018], [6.317, 9.383, 3.291], [5.333, 13.759, 9.454], [10.909, 8.21, 0.352], [0.106, 2.592, 8.249]], "Si": [[13.06, 1.966, 13.567], [1.384, 0.789, 9.218], [9.002, 11.137, 5.903], [1.702, 0.021, 0.619], [1.575, 9.125, 10.14], [0.968, 9.175, 12.417], [12.959, 4.831, 1.987], [11.642, 5.803, 5.048], [0.066, 13.007, 9.338], [10.401, 13.669, 8.912], [6.871, 13.838, 7.578], [5.732, 12.665, 5.85], [12.422, 13.377, 7.745], [10.96, 3.62, 1.894], [3.822, 5.084, 13.803], [11.386, 8.105, 4.398], [0.26, 10.616, 6.498], [5.312, 13.061, 1.781], [1.578, 3.874, 11.202], [4.006, 2.288, 6.966], [3.966, 13.968, 0.093], [5.594, 3.567, 13.673], [13.472, 12.875, 11.588], [0.557, 0.462, 12.765], [13.252, 10.607, 12.217], [13.556, 3.869, 10.316], [10.736, 9.569, 6.234], [2.102, 1.585, 11.282], [0.204, 3.48, 0.688], [12.235, 11.463, 6.268], [5.417, 1.329, 13.094], [8.693, 12.388, 7.915], [0.791, 7.154, 13.71], [1.034, 10.941, 8.698], [7.217, 12.765, 0.498], [3.479, 12.766, 6.396], [4.41, 6.455, 1.428], [9.534, 12.457, 4.019]], "Te": [[0.499, 8.195, 5.956], [5.397, 7.502, 8.874], [2.11, 4.003, 7.157], [7.938, 10.434, 9.363], [4.297, 8.004, 4.834], [7.883, 0.659, 13.286], [4.358, 1.893, 4.489], [6.77, 10.797, 13.052], [7.1, 4.381, 11.717], [0.859, 11.851, 1.238], [11.889, 10.345, 10.027], [9.55, 8.079, 2.641], [4.295, 10.918, 2.491], [8.656, 11.247, 1.918], [3.302, 12.399, 12.256], [8.536, 0.641, 3.806], [4.993, 5.479, 3.68], [6.592, 7.44, 0.566], [12.044, 12.638, 3.979], [6.401, 3.278, 1.872], [9.618, 7.83, 12.26], [9.923, 4.039, 4.184], [0.339, 7.301, 8.813], [13.876, 4.872, 4.318], [11.531, 5.711, 7.519], [2.282, 7.78, 1.702], [3.893, 6.927, 12.043], [11.571, 10.759, 0.021], [9.706, 4.81, 0.083], [13.388, 8.802, 2.998], [3.421, 10.555, 7.668], [9.483, 1.888, 8.975], [12.885, 1.371, 6.357], [12.743, 6.165, 10.982], [1.342, 1.899, 2.302], [8.255, 6.905, 6.169], [11.731, 2.532, 11.498], [1.523, 12.223, 4.943], [5.992, 3.701, 7.74], [11.373, 1.182, 1.201]]}}, "structure_relaxed_by_dft": {"cubic_cell_side_angstrom": 14.14, "positions_angstrom": {"Ge": [[9.553, 10.596, 12.19], [13.036, 7.127, 1.015], [2.814, 10.338, 13.968], [11.003, 12.449, 10.981], [5.008, 3.746, 10.155], [4.549, 1.43, 10.945], [6.766, 10.584, 5.381], [3.335, 0.136, 8.128], [8.067, 1.843, 6.948], [5.974, 14.051, 3.85], [3.04, 5.384, 9.803], [9.984, 7.96, 8.024], [5.698, 11.55, 10.549], [1.574, 4.821, 13.423], [6.767, 7.176, 11.921], [8.066, 5.574, 2.274], [6.288, 8.518, 6.601], [4.126, 9.696, 9.754], [6.233, 9.379, 3.249], [5.395, 13.834, 9.425], [10.73, 7.775, 0.304], [0.12, 2.633, 8.3]], "Si": [[13.064, 2.075, 13.597], [1.35, 0.792, 9.251], [8.994, 11.14, 5.874], [1.662, 0.002, 0.619], [1.712, 9.315, 10.161], [1.12, 9.202, 12.456], [13.099, 4.935, 2.036], [11.715, 5.886, 5.145], [14.027, 13.161, 9.436], [10.243, 13.614, 8.982], [6.866, 13.873, 7.483], [5.695, 12.68, 5.784], [12.279, 13.498, 7.821], [11.072, 3.781, 1.938], [3.892, 5.076, 13.829], [11.449, 8.169, 4.465], [0.231, 10.773, 6.592], [5.232, 13.025, 1.769], [1.662, 3.863, 11.244], [3.987, 2.133, 6.944], [3.922, 13.972, 0.087], [5.654, 3.546, 13.669], [13.389, 12.941, 11.697], [0.492, 0.515, 12.832], [13.411, 10.649, 12.372], [13.655, 3.922, 10.378], [10.768, 9.644, 6.274], [2.098, 1.552, 11.318], [0.24, 3.514, 0.729], [12.212, 11.581, 6.309], [5.375, 1.321, 13.11], [8.62, 12.366, 7.861], [0.87, 7.17, 13.728], [0.476, 10.968, 8.935], [7.15, 12.683, 0.488], [3.464, 12.643, 6.455], [4.504, 6.469, 1.416], [9.489, 12.468, 3.989]], "Te": [[0.464, 8.34, 5.96], [5.402, 7.54, 8.86], [2.146, 3.894, 7.103], [7.895, 10.435, 9.329], [4.322, 7.899, 4.866], [7.793, 0.48, 13.158], [4.228, 1.783, 4.449], [6.696, 10.722, 12.973], [7.146, 4.39, 11.691], [0.866, 11.782, 1.132], [12.242, 10.198, 9.954], [9.548, 8.112, 2.816], [4.161, 10.979, 2.692], [8.64, 11.183, 1.9], [3.301, 12.454, 12.23], [8.518, 0.639, 3.688], [5.102, 5.44, 3.642], [6.71, 7.447, 0.532], [11.998, 12.678, 3.983], [6.547, 3.198, 1.801], [9.938, 7.96, 11.784], [10.008, 4.114, 4.228], [0.499, 7.493, 8.802], [13.955, 4.981, 4.385], [11.593, 5.759, 7.628], [2.358, 7.771, 1.716], [3.976, 6.885, 12.051], [11.536, 10.644, 0.015], [9.801, 5.02, 0.142], [13.329, 8.955, 2.927], [3.458, 10.293, 7.304], [9.123, 1.677, 9.429], [12.619, 1.551, 6.561], [12.837, 6.173, 11.132], [1.238, 1.835, 2.346], [8.299, 6.926, 6.156], [11.844, 2.452, 11.415], [1.366, 12.513, 5.108], [5.996, 3.572, 7.669], [11.305, 1.343, 1.154]]}}, "structure_as_vasp_had_left_it": {"cubic_cell_side_angstrom": 14.131, "positions_angstrom": {"Ge": [[9.551, 10.6, 11.992], [13.001, 7.097, 1.007], [2.698, 10.36, 13.96], [10.974, 12.709, 11.079], [4.977, 3.82, 10.18], [4.549, 1.479, 10.94], [6.749, 10.56, 5.452], [3.341, 0.243, 8.113], [7.935, 1.893, 6.755], [6.002, 14.03, 3.876], [2.985, 5.437, 9.8], [9.948, 7.906, 8.045], [5.678, 11.564, 10.623], [1.533, 4.819, 13.391], [6.835, 7.208, 11.97], [8.079, 5.567, 2.318], [6.245, 8.467, 6.605], [4.16, 9.593, 9.947], [6.245, 9.35, 3.299], [5.386, 13.844, 9.422], [10.726, 7.827, 0.291], [0.096, 2.586, 8.261]], "Si": [[13.062, 2.003, 13.597], [1.348, 0.788, 9.263], [8.993, 11.121, 5.918], [1.685, 0.03, 0.63], [1.648, 9.191, 10.172], [1.018, 9.194, 12.44], [13.051, 4.896, 2.017], [11.725, 5.849, 5.133], [0.014, 13.027, 9.389], [10.352, 13.694, 8.925], [6.889, 13.885, 7.502], [5.716, 12.673, 5.823], [12.389, 13.393, 7.787], [11.039, 3.72, 1.948], [3.854, 5.092, 13.806], [11.439, 8.133, 4.47], [0.217, 10.652, 6.54], [5.288, 13.037, 1.758], [1.622, 3.873, 11.203], [3.987, 2.253, 6.973], [3.944, 13.989, 0.107], [5.628, 3.576, 13.674], [13.459, 12.901, 11.65], [0.544, 0.49, 12.806], [13.291, 10.604, 12.245], [13.598, 3.86, 10.345], [10.742, 9.586, 6.291], [2.109, 1.58, 11.309], [0.215, 3.495, 0.708], [12.211, 11.49, 6.31], [5.381, 1.35, 13.108], [8.683, 12.42, 7.883], [0.849, 7.169, 13.717], [1.013, 10.984, 8.724], [7.184, 12.682, 0.452], [3.465, 12.782, 6.388], [4.458, 6.465, 1.421], [9.492, 12.394, 3.999]], "Te": [[0.463, 8.22, 5.969], [5.501, 7.545, 8.921], [2.087, 3.952, 7.117], [7.938, 10.482, 9.352], [4.252, 7.955, 4.9], [7.799, 0.499, 13.101], [4.208, 1.748, 4.487], [6.689, 10.692, 12.995], [7.152, 4.407, 11.709], [0.828, 11.84, 1.187], [11.995, 10.377, 9.977], [9.544, 8.095, 2.807], [4.224, 10.953, 2.595], [8.641, 11.16, 1.888], [3.302, 12.47, 12.239], [8.568, 0.604, 3.781], [4.999, 5.433, 3.663], [6.684, 7.448, 0.591], [12.002, 12.582, 3.975], [6.421, 3.235, 1.864], [9.81, 7.825, 11.83], [10.008, 4.08, 4.258], [0.321, 7.409, 8.85], [13.955, 4.932, 4.35], [11.555, 5.688, 7.612], [2.326, 7.796, 1.704], [3.924, 6.928, 12.058], [11.527, 10.6, 14.103], [9.744, 4.963, 0.182], [13.313, 8.92, 2.925], [3.387, 10.537, 7.583], [9.435, 1.902, 9.007], [12.817, 1.38, 6.408], [12.727, 6.103, 11.091], [1.268, 1.872, 2.343], [8.266, 6.91, 6.121], [11.777, 2.454, 11.468], [1.443, 12.308, 4.995], [5.981, 3.687, 7.697], [11.325, 1.275, 1.193]]}}, "notes_on_the_results": {"why_null": "Values of tauc_gap_ev that aren't known to be sound are left out. Values of youngs_modulus_gpa, bulk_modulus_gpa and shear_modulus_gpa that aren't known to be sound are left out."}, "run_times": ["melt and quench on a learned NEP in LAMMPS, and an anneal on PET-MAD-S 1.6, 6 runs (100 atoms): 1,336 to 1,446 s each on 4 vCPUs (AMD EPYC).", "r²SCAN+rVV10 relaxation in our DFT code, 6 runs (100 atoms): 44 to 141 s each on 8 vCPUs (AMD EPYC).", "r²SCAN optical spectrum and HSE06 levels in our DFT code, 6 runs (100 atoms): 79 to 244 s each on 16 vCPUs (AMD EPYC, Intel Xeon)."]}